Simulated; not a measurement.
{"formula": "Ba3ZrRuO7", "space_group": "I4mm", "property": "Bader charges", "method": {"name": "r²SCAN, with Bader's analysis of the density", "program": "our DFT code", "known_error": "In our tests on over 100 crystals, our DFT code's and VASP's mean charges of an element differed by 0.01 e in the median, and by about 0.3 e at most, in perchlorates, where our DFT code's match a calculation with all the electrons."}, "notes": ["Sites are numbered by element in the order of the structure's list, and are given only where an element's atoms differ by 0.05 e or more.", "A Bader charge is not an oxidation state: in a salt it's usually smaller, and in an alloy it also counts how the atoms share the space.", "Our own script averages the atoms' charges, and gives any maximum of the density on a bond between two like atoms of a non-metal or metalloid to those atoms.", "Electrons between the atoms, as in an electride, count as an atom's unless the density has a maximum there.", "The remaining notes are on the crystal's structure and ground state.", "Without a U, r²SCAN can turn an insulating oxide or halide with moments into a metal.", "r²SCAN can give a metal moments that are too large, or that the real one lacks, and can choose the wrong order."], "caution": "The crystal's structure or ground state is in some doubt; see the notes after the results.", "values": {"mean_charges_e": {"Ba": 1.56, "Zr": 2.62, "Ru": 1.79, "O": -1.3}, "charges_of_unlike_sites_e": {"O1": -1.25, "O2": -1.27, "O3": -1.43, "O4": -1.17, "O5": -1.4}, "mean_basin_volumes_Å3": {"Ba": 22.9, "Zr": 9.7, "Ru": 10.8, "O": 13.4}}, "structure": {"cell": {"a": 4.124, "c": 21.536}, "sites": [["Ba", "2a", 0, 0, 0], ["Ba", "2a", 0, 0, 0.1763], ["Ba", "2a", 0, 0, 0.369], ["Zr", "2a", 0, 0, 0.7773], ["Ru", "2a", 0, 0, 0.5845], ["O", "2a", 0, 0, 0.4925], ["O", "2a", 0, 0, 0.6775], ["O", "2a", 0, 0, 0.8748], ["O", "4b", 0, 0.5, 0.0853], ["O", "4b", 0, 0.5, 0.2765]], "relaxed_in": "r²SCAN", "starting_structure": "a calculated one, made by putting other elements into a structure from the Materials Project or the Crystallography Open Database and relaxing it with the learned potential PET-OMat"}, "ground_state": {"method": "r²SCAN", "program": "our DFT code", "energy_above_hull_meV_per_atom": 22, "magnetic_order": "antiferromagnetic", "kind_of_order_is_decided_in_this_method": false}, "notes_on_the_results": {"notes": ["The remaining notes are on the crystal's structure and ground state.", "The magnetic order is undecided, since the lowest states are too close to rank with confidence.", "In its magnetic order, a distortion shifts atoms by up to 0.01 Å, which is averaged out in the structure that is given.", "The ground state leaves out spin–orbit coupling, which is strong on Ru, and can change or remove the moments, and with them the order and any gap."]}, "run_times": {"this_property": ["Our DFT code, r²SCAN single point with Bader charges (24 atoms, 288 k-points, spin-polarised): 1.8 min on 16 vCPUs (AMD EPYC)."]}}